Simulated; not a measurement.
{"material": "amorphous Si₅₄Al₂₈P₁₈ oxide", "family": "silicate glasses and oxynitrides", "design": {"base": "Si", "second": "P", "second_percent": 18, "third": "Al", "third_percent": 28, "fourth": null, "fourth_percent": 0, "nitrogen": 0}, "nominal_atomic_percent": {"Al": 9.49, "O": 66.1, "P": 6.1, "Si": 18.31}, "method": "One cell of this glass, which learned potentials quenched from the melt and DFT then relaxed. One cell's values scatter about the glass's. Springs kept the hot anions from pairing. So fast a quench leaves more disorder than a real glass has, and the composition may really crystallise or unmix. VASP then calculated the cells in r²SCAN+rVV10 at one k-point, without spin. A cell counts as relaxed if no force is over 0.15 eV/Å. A learned potential proposes how the ions follow a strain or a field, and directions in which it slides are pinned. That can leave one cell's modulus a fifth too high. The moduli are Voigt's averages, an upper bound. Neighbours are counted within 1.32 times the cation's usual distance to its three nearest anions, and their means are over the cations. The mean bond length averages each kind of bond's median. The formation energy is from the elements' crystals and molecules, whose runs had their own cutoff and k-meshes, with no correction. The electrons' responses are plain r²SCAN's. The spectrum is of independent electrons on a finer mesh, with the empty bands raised by HSE06's shift. Tauc's line is fitted where α is 30,000 to 200,000 per cm, and no gap is given where it ends well below the cells' lowest transitions. The index is at 633 nm, from ε∞ in a finite field, with that spectrum's dispersion.", "check_against_measurements": {"summary": "Against measurements on dense films and bulk glasses of oxides and oxynitrides, this method's mean error, and its root-mean-square error in a change, were: density 1% low and 5% (45 cases); Young's modulus 18% low and 21% (29 cases); index 1% high and 3% (34 cases); dielectric constant κ 3% low and 37% (76 cases); Tauc gap 13% low and 23% (31 cases, and 1 with no value). Over amorphous materials of all sorts, they were 1% high and 2% for 50 bond lengths, and 1% high and 13% for 53 coordination numbers. No formation energy or thermal conductivity was compared.", "properties": {"density": {"bar": "met", "least_change_taken_as_resolved": "12%"}, "Young's modulus": {"bar": "missed, with an error in a change of 21% (23% among films), against a bar of 11% and 64% for predicting no change", "least_change_taken_as_resolved": "26%"}, "refractive index": {"bar": "missed, with an error in a change of 4.1% among films, against a bar of 3.5% and 19% for predicting no change", "least_change_taken_as_resolved": "7%"}, "dielectric constant κ": {"bar": "missed, with an error in a change of 37% (45% among films), against a bar of 15% and 90% for predicting no change", "least_change_taken_as_resolved": "57%"}, "Tauc gap": {"bar": "missed, with an error in a change of 23%, against a bar of 9% and 39% for predicting no change", "least_change_taken_as_resolved": "26%"}, "mean bond length": {"bar": "missed, with an error in a change of 2.7% among films, against a bar of 2% and 22% for predicting no change", "least_change_taken_as_resolved": "4%"}, "mean coordination number": {"bar": "missed, with an error in a change of 13% (15% among films), against a bar of 10% and 69% for predicting no change", "least_change_taken_as_resolved": "17%"}}}, "atoms_in_the_cell": {"Al": 10, "O": 68, "P": 6, "Si": 19}, "density_g_per_cm3": 2.276, "youngs_modulus_gpa": 55.496, "mean_coordination": 4.0, "mean_bond_length_angstrom": 1.642, "formation_energy_ev_per_atom": -2.902, "bulk_modulus_gpa": 31.921, "shear_modulus_gpa": 22.928, "failures": [], "structure_from_the_learned_potential": {"cubic_cell_side_angstrom": 11.478, "positions_angstrom": {"Al": [[10.325, 4.355, 4.196], [9.456, 1.063, 9.5], [6.971, 2.75, 8.57], [10.785, 10.237, 11.162], [10.868, 0.889, 5.052], [8.131, 5.858, 4.484], [4.463, 7.695, 1.804], [0.976, 1.273, 10.116], [6.34, 9.606, 6.139], [10.735, 7.548, 3.953]], "O": [[6.59, 5.782, 3.639], [2.492, 2.895, 5.035], [7.937, 10.616, 2.83], [10.829, 0.446, 10.593], [3.456, 10.063, 10.867], [4.283, 6.25, 2.797], [5.899, 1.756, 7.552], [8.574, 4.198, 4.973], [6.36, 8.668, 7.569], [9.602, 8.378, 7.55], [1.472, 5.668, 10.297], [9.974, 5.798, 7.047], [0.634, 1.563, 4.031], [4.628, 4.392, 4.372], [4.082, 0.061, 1.412], [7.869, 6.651, 8.362], [9.747, 6.038, 3.7], [0.865, 9.44, 11.314], [9.883, 9.369, 9.873], [5.835, 11.285, 6.095], [7.783, 9.843, 5.184], [4.872, 8.986, 5.329], [1.15, 0.573, 8.55], [2.394, 0.98, 11.075], [7.327, 1.768, 5.438], [10.288, 3.575, 0.503], [8.024, 3.784, 1.751], [1.427, 3.759, 2.907], [10.551, 5.079, 9.755], [6.367, 2.482, 0.214], [0.567, 2.935, 10.117], [0.164, 9.678, 8.113], [7.282, 11.394, 0.409], [1.827, 10.538, 2.45], [9.958, 0.27, 8.058], [5.069, 0.585, 10.536], [4.062, 5.877, 11.315], [8.111, 3.287, 7.409], [9.76, 11.214, 4.321], [2.762, 7.79, 10.119], [11.31, 7.485, 9.203], [0.905, 5.7, 7.681], [5.785, 7.528, 0.756], [4.108, 3.917, 6.86], [4.876, 1.928, 5.273], [0.047, 7.227, 5.486], [7.493, 1.276, 9.644], [2.794, 1.63, 2.938], [9.93, 2.183, 5.711], [0.462, 8.129, 2.805], [9.482, 8.787, 3.761], [3.881, 10.91, 3.983], [3.561, 5.488, 8.81], [9.702, 10.296, 1.007], [0.091, 4.595, 5.354], [8.069, 7.034, 5.749], [5.537, 6.105, 7.285], [5.471, 4.147, 2.077], [9.058, 1.35, 1.544], [9.429, 2.764, 9.686], [2.753, 8.327, 1.303], [5.805, 3.998, 8.938], [4.995, 9.011, 2.834], [2.812, 8.636, 3.925], [0.282, 11.395, 6.14], [5.752, 7.1, 9.694], [6.624, 5.139, 11.412], [10.173, 3.119, 3.059]], "P": [[5.262, 5.173, 3.217], [1.723, 2.555, 3.676], [4.185, 9.383, 4.063], [8.774, 10.099, 4.059], [6.016, 1.292, 6.132], [10.587, 8.736, 8.687]], "Si": [[2.984, 6.173, 10.127], [10.616, 3.581, 10.392], [6.658, 3.88, 0.939], [0.316, 5.905, 9.187], [5.635, 6.392, 11.126], [3.992, 3.3, 5.414], [8.526, 2.858, 5.95], [6.548, 1.029, 10.981], [3.092, 0.085, 2.665], [4.798, 4.837, 8.006], [1.796, 8.913, 2.624], [3.707, 0.127, 11.291], [8.547, 11.295, 1.443], [0.02, 11.326, 7.696], [6.349, 7.195, 8.193], [2.365, 8.94, 11.159], [8.863, 6.934, 7.14], [9.428, 2.93, 1.69], [11.459, 5.849, 6.334]]}}, "structure_relaxed_by_dft": {"cubic_cell_side_angstrom": 11.486, "positions_angstrom": {"Al": [[10.33, 4.361, 4.196], [9.451, 1.062, 9.5], [6.981, 2.754, 8.576], [10.796, 10.247, 11.175], [10.87, 0.893, 5.054], [8.139, 5.87, 4.479], [4.472, 7.697, 1.805], [0.969, 1.27, 10.122], [6.355, 9.617, 6.139], [10.741, 7.558, 3.954]], "O": [[6.594, 5.761, 3.651], [2.486, 2.906, 5.033], [7.945, 10.619, 2.84], [10.822, 0.448, 10.595], [3.468, 10.067, 10.885], [4.298, 6.257, 2.81], [5.925, 1.76, 7.548], [8.587, 4.213, 4.977], [6.368, 8.678, 7.574], [9.602, 8.373, 7.579], [1.471, 5.666, 10.309], [9.987, 5.803, 7.068], [0.623, 1.582, 4.042], [4.633, 4.372, 4.362], [4.086, 0.082, 1.409], [7.865, 6.642, 8.364], [9.758, 6.045, 3.697], [0.872, 9.46, 11.321], [9.907, 9.368, 9.887], [5.881, 11.303, 6.082], [7.805, 9.841, 5.19], [4.891, 9.01, 5.322], [1.134, 0.56, 8.562], [2.386, 0.97, 11.074], [7.317, 1.804, 5.423], [10.286, 3.559, 0.492], [8.026, 3.785, 1.751], [1.422, 3.762, 2.905], [10.557, 5.086, 9.763], [6.37, 2.479, 0.213], [0.559, 2.934, 10.11], [0.153, 9.674, 8.106], [7.277, 11.398, 0.415], [1.834, 10.547, 2.449], [9.95, 0.255, 8.062], [5.067, 0.591, 10.537], [4.065, 5.881, 11.331], [8.119, 3.289, 7.412], [9.761, 11.23, 4.327], [2.761, 7.789, 10.14], [11.327, 7.489, 9.203], [0.909, 5.703, 7.688], [5.795, 7.528, 0.759], [4.114, 3.923, 6.86], [4.869, 1.923, 5.287], [0.039, 7.23, 5.49], [7.501, 1.275, 9.653], [2.78, 1.632, 2.953], [9.93, 2.183, 5.709], [0.474, 8.127, 2.814], [9.507, 8.808, 3.764], [3.897, 10.923, 3.979], [3.564, 5.487, 8.824], [9.707, 10.309, 1.007], [0.079, 4.59, 5.364], [8.084, 7.04, 5.749], [5.536, 6.107, 7.289], [5.474, 4.154, 2.074], [9.05, 1.349, 1.549], [9.431, 2.764, 9.682], [2.761, 8.335, 1.31], [5.81, 3.995, 8.943], [5.001, 9.013, 2.832], [2.826, 8.655, 3.931], [0.277, 11.403, 6.14], [5.75, 7.099, 9.696], [6.627, 5.139, 11.415], [10.174, 3.131, 3.056]], "P": [[5.265, 5.169, 3.222], [1.713, 2.563, 3.68], [4.202, 9.398, 4.06], [8.787, 10.108, 4.067], [6.024, 1.3, 6.128], [10.597, 8.734, 8.698]], "Si": [[2.986, 6.17, 10.143], [10.616, 3.583, 10.391], [6.66, 3.882, 0.936], [0.319, 5.905, 9.194], [5.641, 6.398, 11.131], [3.988, 3.299, 5.418], [8.53, 2.87, 5.948], [6.549, 1.026, 10.987], [3.098, 0.092, 2.667], [4.799, 4.838, 8.015], [1.804, 8.92, 2.633], [3.709, 0.129, 11.296], [8.545, 11.298, 1.447], [0.009, 11.323, 7.695], [6.347, 7.202, 8.196], [2.372, 8.946, 11.176], [8.866, 6.932, 7.148], [9.428, 2.928, 1.69], [11.467, 5.851, 6.34]]}}, "run_times": ["melt and quench on the learned potential PET-MAD-S 1.6 (with VASP's single points, to correct its pressure), 6 runs (100 to 103 atoms): 6,150 to 9,181 s each on 4 vCPUs (AMD EPYC).", "r²SCAN+rVV10 relaxation in VASP, 6 runs (100 to 103 atoms): 294 to 727 s each on 16 vCPUs (AMD EPYC).", "r²SCAN response to a field in VASP, 4 runs (100 to 103 atoms): 739 to 1,737 s each on 16 vCPUs (AMD EPYC, Intel Xeon).", "r²SCAN response to a field in VASP (again, by damped steps, as the Born charges had missed their sum rule), 3 runs (100 to 103 atoms): 996 to 2,365 s each on 16 vCPUs (AMD EPYC, Intel Xeon).", "r²SCAN+rVV10 force constants in VASP, 4 runs (100 to 103 atoms): 376 to 969 s each on 16 vCPUs (AMD EPYC, Intel Xeon).", "r²SCAN+rVV10 elastic constants in VASP, 6 runs (100 to 103 atoms): 564 to 1,562 s each on 16 vCPUs (AMD EPYC, Intel Xeon).", "HSE06 levels in VASP, 4 runs (100 to 103 atoms): 152 to 182 s each on 16 vCPUs (AMD EPYC).", "r²SCAN optical spectrum in VASP, 4 runs (100 to 103 atoms): 408 to 757 s each on 16 vCPUs (AMD EPYC, Intel Xeon)."]}